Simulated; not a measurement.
{"formula": "Ce2YN3", "space_group": "Immm", "property": "electric field gradients and quadrupole couplings", "method": {"name": "r²SCAN", "program": "dft", "known_error": "In our tests on 74 crystals, none a known magnet or with a U, 83 quadrupole couplings lay typically 10% from the measured ones, but small ones can be far off, and in four salts with nearly degenerate d orbitals Fe's Mössbauer splittings were mostly 1.6 to 3 times too large."}, "notes": ["The gradients are for atoms at rest. Vzz is the tensor's principal value of largest size. A coupling is the size of eQVzz/h, for the isotope's tabulated quadrupole moment Q (Stone, IAEA, INDC(NDS)-0833, 2021). A site's number counts its element's sites in the structure's order.", "Spin–orbit coupling is left out, which can move the gradients at and beside Ce. In our tests it moved some heavy elements' by next to nothing, and Bi's in Bi₂Se₃ by over half.", "The gradients are those of the magnetic state, whose order, uneven filling of the orbitals or slight distortion can give a site a gradient or an asymmetry that the structure's symmetry forbids. Where it makes a site's atoms differ, the largest is given. An NQR line leaves out the hyperfine field of that order, which would split it.", "The remaining notes are on the crystal's structure and ground state.", "r²SCAN leaves the 4f electron of trivalent Ce at the Fermi level, which can make an insulator a metal. A partly filled 4f shell has several states in r²SCAN, and a calculation can end in one that is up to 0.1 eV per atom above the lowest.", "r²SCAN can give a metal moments that are too large, or that the real one lacks, and can choose the wrong order."], "caution": "Some of these results are doubtful; see the notes after them.", "structure": {"cell": {"a": 3.548, "b": 5.015, "c": 10.665}, "sites": [["Ce", "4i", 0, 0, 0.3337], ["Y", "2a", 0, 0, 0], ["N", "2d", 0.5, 0, 0.5], ["N", "4j", 0.5, 0, 0.1634]], "relaxed_in": "r²SCAN", "starting_structure": "a calculated one from the Alexandria database"}, "values": {"sites": {"Ce": {"Vzz_1e21_V_per_m2": null}, "Y": {"Vzz_1e21_V_per_m2": 1.65, "asymmetry": 0.43}, "N1": {"Vzz_1e21_V_per_m2": 1.46, "asymmetry": 0.06, "Vzz_axis": "along b (towards a neighbouring Y)", "isotope": "14N", "quadrupole_coupling_size_MHz": 0.723, "highest_NQR_line_MHz": 0.552}, "N2": {"Vzz_1e21_V_per_m2": -0.73, "asymmetry": 0.08, "Vzz_axis": "along b (towards a neighbouring Ce)", "isotope": "14N", "quadrupole_coupling_size_MHz": 0.359, "highest_NQR_line_MHz": 0.277}}}, "ground_state": {"method": "r²SCAN", "program": "dft", "energy_above_hull_meV_per_atom": 19, "magnetic_order": "ferromagnetic", "kind_of_order_is_decided_in_this_method": false}, "notes_on_the_results": {"notes": ["In 10²¹ V/m², Vzz comes out as −1.81 (asymmetry 0.75) at Ce. That isn't given as a value, since the f shell may be partly filled, and this calculation can't be relied on for which of its orbitals are filled.", "By Löwdin's projections, N1's p orbital along the axis of Vzz holds 1.37 electrons, and the two across it 1.38 each on average; N2's p orbital along the axis of Vzz holds 1.38 electrons, and the two across it 1.38 each on average. These counts move charge from anions to cations, so they compare only between sites with like neighbours, and to about 0.03 electron. In our tests an imbalance of under 0.2 electron followed the gradient poorly.", "At Y, a coarser mesh of k-points may change the gradient by up to a quarter, or by 0.04 × 10²¹ V/m² where it is small.", "The remaining notes are on the crystal's structure and ground state.", "The magnetic order is undecided, since the lowest states are too close to rank with confidence."]}, "run_times": {"this_property": ["r²SCAN single point with electric field gradients, 2 runs (6 atoms, spin-polarised): 27 s (1,944 k-points) and 2.8 min (4,096 k-points) on 16 vCPUs.", "r²SCAN single point (6 atoms, 1,024 k-points, spin-polarised): 19 s on 16 vCPUs (AMD EPYC).", "Together these used 57 vCPU-minutes."]}}